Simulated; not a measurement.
{"title": "Ge dissolved in Hf", "series": ["Ge in elemental metals, on the host's site", "Guests in Hf, on the host's site"], "method": "Plane-wave PAW DFT in our DFT code, in a neutral periodic cell of the ideal crystal, of fixed size, at 0 K, with no zero-point energy or spin–orbit coupling. The learned potential PET-MAD-S 1.6 proposed starting structures, and gives none of the values. r²SCAN relaxed them with quicker settings: a 2×2×2 k-mesh, a smearing of 0.2 eV, coarser grids, larger cores for a host's late metals, and plane waves that fade out around 390 eV. r²SCAN's energies are single points at those structures, on a 5×5×5 mesh (interpolated from a coarser one) with that cutoff at 390 eV and a search for lower electronic and magnetic states, and are extrapolated from a smearing of 0.1 eV to none. PBEsol, RPBE and optB86b-vdW gave single points on the coarse mesh, with spin only where r²SCAN has moments and with those structures stretched to each one's own lattice, and take r²SCAN's correction for the mesh.", "definitions": "A solution energy is that of putting one guest atom in the crystal, and is positive where that costs energy. The guest comes from diamond-cubic Ge. A removed host atom joins the host. A relaxation volume is by how much the defect would swell the crystal at a fixed shape (which the bulk modulus also assumes), from the cell's pressure. The strain energy is roughly what that swelling would take off the solution energy, and hasn't been taken off. A route's highest saddle includes the making of any vacancy, and so is its activation energy in equilibrium, along its easiest direction. Routes and sites that aren't listed aren't compared, and may be lower.", "known_errors": "These solution energies haven't been checked against measurements. In metals, solutes' activation energies by vacancies were on average 6% off the measured ones, and their differences 74%. That misses our mark for the differences. In tests, a final mesh 1.6 times as dense moved 9 solution energies by 0.03 eV on average (0.9% of their size, and 0.06 eV at most). Cells of twice the size moved 15 solution energies by 0.05 eV on average (1.4% of their size, and 0.19 eV at most). VASP in our DFT code's place moved 9 solution energies by 0.01 eV on average (0.3% of their size, and 0.03 eV at most).", "host": {"name": "Hf", "structure": "hexagonal close-packed", "space_group": "P6_3/mmc (194)", "r²SCAN lattice constants, Å": [3.199, 3.199, 5.047], "r²SCAN bulk modulus, GPa": 110, "supercell": "96 sites, at least 12.79 Å from their images"}, "sites": {"on the Hf site": {"solution energy, eV": {"r²SCAN": -0.64, "PBEsol": -0.83, "RPBE": -0.54, "optB86b-vdW": -0.72}, "agreement": "r²SCAN, PBEsol, RPBE and optB86b-vdW put it from -0.83 to -0.54 eV, a spread of 45% of r²SCAN's value.", "in r²SCAN": {"guest's nearest atoms' distances, Å": {"Hf": [3.06, 3.06, 3.06, 3.07, 3.07, 3.07, 3.14, 3.14, 3.15, 3.15, 3.15, 3.15]}, "guest's moment, μB": 0.0, "relaxation volume, Å³": -9.4, "those distances in the perfect crystal, Å": {"Hf": [3.13, 3.13, 3.13, 3.13, 3.13, 3.13, 3.2, 3.2, 3.2, 3.2, 3.2, 3.2]}, "guest's distance from the site, Å": 0.0, "largest move of a host atom, Å": 0.07, "strain energy of the fixed cell, eV": 0.01, "atoms around the guest (x y z from it, Å)": "Hf 0.01 1.79 -2.49; Hf 0.01 1.79 2.49; Hf -1.55 -0.90 -2.49; Hf -1.55 -0.90 2.49; Hf 1.56 -0.90 -2.49; Hf 1.56 -0.90 2.49; Hf -1.54 -2.74 0.00; Hf 1.60 2.71 0.00; Hf -1.60 2.71 0.00; Hf 3.15 0.03 0.00; Hf -3.15 0.03 0.00; Hf 1.55 -2.74 0.00"}}}, "compared": {"each route's highest saddle over the guest on its lowest site, eV": {"by vacancies": {"r²SCAN": 3.19, "PBEsol": 3.11, "RPBE": 2.84, "optB86b-vdW": 2.99}}}, "run_times": ["r²SCAN relaxation of the perfect supercell, in our DFT code (96 atoms): 105 s on 16 vCPUs (AMD EPYC).", "r²SCAN single points at the full cutoff, on the fine mesh with a search for lower electronic states, and on the coarse mesh, in our DFT code (96 atoms): 1,167 s on 32 vCPUs (AMD EPYC).", "single points in PBEsol, RPBE, optB86b-vdW, in our DFT code (96 atoms): 333 s on 8 vCPUs (AMD EPYC).", "relaxations of a reference crystal or molecule in each functional, in our DFT code, 4 runs (2 to 8 atoms): 8 to 17 s each on 8 vCPUs (AMD EPYC).", "a search for single sites' forms with the learned potential PET-MAD-S 1.6, which only proposes structures (96 atoms): 70 s on 4 vCPUs (AMD EPYC).", "r²SCAN relaxations of one site, in our DFT code (96 atoms): 413 s on 8 vCPUs (AMD EPYC 9755).", "r²SCAN single points at the full cutoff, on the fine mesh with a search for lower electronic states, and on the coarse mesh, in our DFT code (96 atoms): 52 s on one H100.", "single points in PBEsol, RPBE, optB86b-vdW, in our DFT code (96 atoms): 14 s on one H100."]}